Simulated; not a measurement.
{"formula": "LaCoSb3", "space_group": "Pbcm", "property": "relaxed structure and formation energy", "method": {"name": "r²SCAN", "program": "dft", "known_error": "On magnetic metals in our tests, it missed measured formation enthalpies by 0.08 eV per atom and volumes by 2% on average. Its competing phases and elements may have used any of our builds. Put on one zero, their energies agreed within 0.13 meV per atom in nine of ten, but about one magnetic run in fifty ended in another state."}, "notes": ["A learned potential took the relaxation's first steps, and DFT finished it. No distortion of lower symmetry was looked for, except any that an order of spins or orbitals brings, so the crystal may be unstable against one.", "The values with spin–orbit coupling rest on a further run, with no atom moved and the spins started along c. All the others leave it out.", "The hull is built from a list of measured and predicted phases of these elements, in the same method. Most of those were relaxed by a learned potential and then loosely by DFT, which in a few left the potential's cell as it was.", "In our tests the cohesive energies of 22 transition metals missed by 0.4 eV per atom on average, and a compound carries its elements' errors in proportion.", "The states at the Fermi level are averaged over about 0.1 eV.", "A label such as La1 counts that element's sites, in the structure's order.", "The formation energy is relative to double hcp La, ferromagnetic fcc Co (lower in r²SCAN than its usual form) and rhombohedral Sb.", "Our list of phases has no other structure of this formula, so none was compared.", "r²SCAN puts the magnetic metals Cr, Fe and Co too low in energy beside many of their compounds, so one that has been made can seem unstable, most of all where that element is among its competing phases. In our tests, the formation energies of CoSb, Co₂P, Zr₂Co, HfCo₂, FeGe, FeSi and Cr₃Si lay about 0.1 to 0.2 eV per atom above measured ones, but those of Pt's alloys with Cr or Fe (CrPt₃, FePt, FePt₃ and Fe₃Pt) lay about as far below.", "r²SCAN can give a metal moments that are too large, or that the real one lacks, and can choose the wrong order."], "caution": "Some of these results are doubtful; see the notes after them.", "structure": {"cell": {"a": 13.118, "b": 6.188, "c": 12.189}, "sites": [["La", "4c", 0.2013, 0.25, 0], ["La", "4d", 0.1966, 0.7266, 0.25], ["Co", "8e", 0.406, 0.5424, 0.6378], ["Sb", "4c", 0.4733, 0.25, 0], ["Sb", "4c", 0.7125, 0.25, 0], ["Sb", "4d", 0.2938, 0.2287, 0.25], ["Sb", "4d", 0.444, 0.6083, 0.25], ["Sb", "8e", 0.0021, 0.5114, 0.6237]], "relaxed_in": "r²SCAN", "before_relaxation": {"source": "a calculated one from the Materials Project", "space_group": "Pbcm", "cell": {"a": 13.022, "b": 6.231, "c": 12.2}, "sites": [["La", "4c", 0.2013, 0.25, 0], ["La", "4d", 0.1977, 0.7276, 0.25], ["Co", "8e", 0.4042, 0.5384, 0.6363], ["Sb", "4c", 0.4728, 0.25, 0], ["Sb", "4c", 0.7141, 0.25, 0], ["Sb", "4d", 0.2918, 0.2321, 0.25], ["Sb", "4d", 0.445, 0.6148, 0.25], ["Sb", "8e", 0.0021, 0.5112, 0.624]]}}, "values": {"formation_energy_eV_per_atom": -0.63, "energy_above_hull_meV_per_atom": 59, "cohesive_energy_eV_per_atom": 3.89, "band_gap_eV": 0.0, "states_at_fermi_level_per_eV_per_atom": 0.4, "unenhanced_sommerfeld_coefficient_mJ_per_K2_per_mol_of_atoms": 0.94, "density_g_per_cm3": 7.56, "volume_Å3_per_atom": 24.73, "magnetic_order": "ferromagnetic", "kind_of_order_is_decided_in_this_method": false, "net_moment_μB_per_formula_unit": 0.64, "formation_energy_with_spin_orbit_eV_per_atom": -0.63, "band_gap_with_spin_orbit_eV": 0.0, "states_at_fermi_level_with_spin_orbit_per_eV_per_atom": 0.41, "dimensions_of_bonding": 3, "is_polar": false, "nearest_neighbours_Å": {"Co–Sb": 2.57, "Sb–Sb": 3.02, "La–Sb": 3.28}, "neighbours": {"La1": "9 Sb at 3.28 to 3.57 Å", "La2": "9 Sb at 3.28 to 3.39 Å and 2 Co at 3.39 Å", "Co": "6 Sb at 2.57 to 2.64 Å, 1 Co at 2.74 Å and 1 La at 3.39 Å", "Sb1": "4 Co (2 at 2.62 and 2 at 2.64 Å), 5 Sb (1 at 3.14, 2 at 3.17 and 2 at 3.35 Å) and 1 La at 3.57 Å", "Sb2": "2 Co at 2.62 Å (107° apart), 1 Sb at 3.14 Å and 4 La (2 at 3.28 and 2 at 3.29 Å)", "Sb3": "2 Co at 2.62 Å (63° apart), 1 Sb at 3.07 Å and 4 La (2 at 3.28, 1 at 3.33 and 1 at 3.36 Å)", "Sb4": "4 Co (2 at 2.57 and 2 at 2.61 Å), 1 Sb at 3.07 Å and 1 La at 3.33 Å", "Sb5": "4 Sb (1 at 3.02, 1 at 3.08 and 2 at 3.09 Å) and 4 La at 3.37 to 3.42 Å"}, "lowest_mixture_of_other_formulas": [{"formula": "CoSb3", "space_group": "Im-3", "share_of_atoms": 0.533, "formation_energy_eV_per_atom": -0.142, "structure_is_from": "the Materials Project"}, {"formula": "LaSb", "space_group": "Fm-3m", "share_of_atoms": 0.4, "formation_energy_eV_per_atom": -1.534, "structure_is_from": "the Materials Project"}, {"formula": "Co", "share_of_atoms": 0.067}], "energy_above_that_mixture_meV_per_atom": 59}, "notes_on_the_results": {"notes": ["The relaxed crystal is itself among the listed phases, one from the Materials Project, and the Materials Project or the COD lists a sample in its space group.", "The magnetic order is undecided, since the lowest states are too close to rank with confidence."]}, "run_times": {"relaxation_and_ground_state": ["The learned potential PET-OMat, first guess at the structure, which DFT may not use (40 atoms): 12 s on 4 vCPUs (Intel Xeon).", "r²SCAN single point, 44 runs: from 21 s (40 atoms, 12 k-points, spin-polarised) to 5.7 min (40 atoms, 96 k-points, spin-polarised) on 16 vCPUs, summing to 92 min.", "r²SCAN relaxation, 10 runs: from 79 s (40 atoms, 54 k-points, 8 steps) to 6.9 min (40 atoms, 96 k-points, spin-polarised, 5 steps) on 16 vCPUs (AMD EPYC), summing to 40 min.", "r²SCAN single point, with its SCF unconverged (40 atoms, 32 k-points, spin-polarised, light settings): 31 min on 16 vCPUs (AMD EPYC).", "r²SCAN single point, 2 runs (40 atoms, 32 k-points, spin-polarised, light settings): 23 to 24 min each on 32 vCPUs.", "r²SCAN single point with band energies (40 atoms, 96 k-points, bands at 68 k-points, spin-polarised): 4.7 min on 16 vCPUs (AMD EPYC).", "r²SCAN single point with density of states (40 atoms, 45 k-points, 360-point k-mesh for the density of states, spin-polarised): 2.6 min on 16 vCPUs (AMD EPYC).", "r²SCAN+SOC single point with density of states (40 atoms, 45 k-points, 360-point k-mesh for the density of states): 12 min on 16 vCPUs (AMD EPYC).", "Together these used 74 vCPU-hours."]}}